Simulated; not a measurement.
{"formula": "YInSn", "space_group": "P3m1", "property": "optical response and colour of a metal", "method": {"name": "r²SCAN", "program": "dft", "known_error": "In our tests on 21 metals, its reflectance near 633 nm missed the measured one by 4 percentage points in the median, but by 19 to 28 in copper, TiN and AuAl₂, and in an earlier test by 38 in VN."}, "notes": ["The spectrum is that of independent particles, without local fields or spin–orbit coupling. The free electrons' damping isn't calculated, but taken as 0.1 eV. The transitions between bands are smeared by 0.1 eV, and their lifetimes, which would smooth peaks and dips, are left out.", "A reflectance is a flat surface's at normal incidence, and the colour is that of its mirror reflection in daylight. They and ε are means over polarisations. The film is free-standing and has that mean ε, and the sunlight is AM1.5G. The sphere is far smaller than the wavelength, and a value for a range is a mean over photon energy. The dip is the lowest clear local minimum from 390 to 750 nm, and its place is only rough.", "The lowest plasmon is taken as the first energy at which ε₁ rises through zero with an ε₂ under 2, or under 5 if that zero is sharp. The strongest peak of energy loss can lie far higher. Over 8 eV ε₁ often grazes zero, so the plasmon can be many eV wide, and another zero could have counted. Its energy hasn't been tested against measurement."], "structure": {"cell": {"a": 4.559, "c": 4.571}, "sites": [["Y", "1a", 0, 0, 0], ["In", "1b", "1/3", "2/3", 0.3665], ["Sn", "1c", "2/3", "1/3", 0.614]], "relaxed_in": "r²SCAN", "starting_structure": "a guess, made by putting other elements into a known structure and scaling its cell"}, "values": {"unscreened_plasma_energy_of_free_electrons_eV": 1.84, "polarisation_of_plasmon_and_onset": "none, as they are those of the mean ε", "lowest_plasmon_eV": 12.91, "interband_onset_eV": null, "reflectance_percent": {"450 nm": 56, "550 nm": 49, "633 nm": 49, "650 nm": 49}, "permittivity_at_633_nm": {"ε1": 6.8, "ε2": 19}, "dip_in_reflectance": {"wavelength_nm": 580, "reflectance_percent": 47}, "interband_ε2": {"0.5 eV": 75, "0.75 eV": 48, "1 eV": 29, "1.25 eV": 24, "1.5 eV": 22, "2 eV": 19, "3 eV": 21, "5 eV": 6.4}, "colour_CIELAB": {"L*": 76, "a*": 0, "b*": -6, "C*": 6}, "sunlight_absorbed_by_an_opaque_piece_percent": 46, "daylight_through_a_10_nm_film_percent": 21, "width_of_hyperbolic_range_eV": 0.0, "absorption_of_a_small_sphere_in_water_um2_per_um3": {"400 to 700 nm": 10, "700 to 1350 nm": 5.1}, "mean_interband_ε2_from_800_to_2500_nm": 37}, "ground_state": {"method": "r²SCAN", "program": "dft", "energy_above_hull_meV_per_atom": 138, "magnetic_order": "none"}, "notes_on_the_results": {"notes": ["The free electrons' plasma energy is 1.84 eV (1.9 across c and 1.8 along c). The mean ε₁ first rises through zero at 0.16 eV, but with an ε₂ of 98 that is too damped to count as a plasmon. The lowest zero that is sharp, or has little loss, is the plasmon at 12.91 eV.", "Up to 8 eV, the mean ε₂ of the transitions between bands has local peaks of 75 at 0.5 eV and 25 at 2.6 eV. It is already over 1 at 0.3 eV, the lowest energy that is looked at, so no onset is given. A clear window, in which it stays under 1 just above the plasmon, is looked for only where the plasmon lies under 5 eV.", "At 633 nm, depending on the polarisation, it reflects 50% across c and 47% along c, a contrast of 3 points.", "The absorption of a small sphere of it in water has no strong, clear peak between 0.5 and 5 eV, but rises to 68 μm² per μm³ by 5 eV. The sphere's plasmon needs ε₁ near −3.5 and a small ε₂.", "From 0.76 eV to 0.99 eV, ε₁ is negative for one polarisation and positive for another, and that is the widest of several such stretches. But to count as hyperbolic it has to be larger in size than ε₂ in both, and no such range is 0.05 eV wide. Within that stretch it comes nearest at 0.89 eV, where ε is 2.2 + 35i across c and −2.3 + 39i along c."]}, "run_times": {"this_property": ["r²SCAN single point with independent-particle optics (3 atoms, 900 k-points, 450-point k-mesh for the optics, 49 bands, k·p interpolation between the k-points): 39 s on 4 vCPUs (Intel Xeon)."]}}